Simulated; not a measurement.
{"subject": "Diffusion of one Co adatom at a B step (with a triangular microfacet) of Ir(111)", "series": ["Adatoms at a B step (with a triangular microfacet) of Ir(111), in which the adatom changes", "Co adatoms at a B step (with a triangular microfacet) of metals' close-packed faces, in which the substrate's metal changes"], "substrate": "The cell has Ir₉₆ and one adatom, in 10.84 × 12.72 Å at 90°, and is 24.9 Å high. It was cut from the fcc crystal (a = 3.834 Å in r²SCAN+rVV10), with close-packed rows along x, and its lowest 48 atoms are held. The slab is the vicinal (3 3 2) face, whose straight steps have no kinks and lie only five or six rows apart. The clean slab was relaxed in each semilocal method, also from one random shake, which found nothing lower by over 0.02 eV. No other reconstruction was tried, whatever the real face does.", "method": {"r²SCAN+rVV10": "Plane-wave PAW in the DFT code, with a cutoff of 570 eV (the middle of a smooth one), 3 × 3 k-points centred on Γ, Gaussian smearing of 0.15 eV extrapolated to zero, and a dipole correction. Spin is collinear, with a free moment. Each site and saddle is converged to 0.03 eV/Å on DFT's own forces, and each saddle's DFT curvature along its path is negative or nearly zero, unless a doubt says otherwise. Forces had an SCF tolerance of 1e-6 eV an atom, which is looser than the default. Each energy had the default, and the program's search for lower electronic states.", "PBEsol": "Converged in the same way at its own lattice constant (-0.1%), with a cutoff of 420 eV. Its points began at r²SCAN+rVV10's, and it had no search of its own for other sites or paths.", "RPBE": "Converged in the same way at its own lattice constant (+1.4%), with a cutoff of 420 eV. Its points began at r²SCAN+rVV10's, and it had no search of its own for other sites or paths.", "search": "The learned potential PET-OMat-S v1.0.0, corrected to this case's 42 r²SCAN+rVV10 points, proposed the structures. From 19 unlike places it found 8 sites and traced 5 paths between sites, and 3 exchanges with one surface atom, of which DFT followed the lowest if it came within about 0.6 eV of the hops. Every energy here is DFT's, but which sites a saddle joins, and the stability of each point in other directions, rest on that corrected potential.", "left_out": "The energies have no zero-point or thermal part, and no spin–orbit coupling. The cell is neutral, and the surface has no defects but those named."}, "known_errors": ["Against 5 measured barriers along steps, r²SCAN+rVV10's median error is 35% (0.27 eV), and against 10 measured Ehrlich–Schwoebel barriers it is 0.15 eV (120% of their mean size), with 0.68 eV the worst. PBEsol's are 39% and 136%, and RPBE's 30% and 98%. Always guessing the median measured value would err by 18% and 0.05 eV (44%), so both miss our marks. It was noticed afterwards that one measured descent probably counts from a trap at the step's brink. Counted so, r²SCAN+rVV10's median error falls to 0.10 eV (85%), which still misses. Real steps have kinks, at which descent can be easier. On flat faces, mostly of metals, r²SCAN+rVV10's barriers have a median error of 26% against 87 measurements, which misses our mark of 20%.", "Against 26 measured adsorption energies of metal atoms, nearly all on metals, r²SCAN+rVV10's median error is 26% (0.53 eV; always guessing the measured median gives 15%), and it binds too strongly in 21. That misses our mark of 10%.", "A harder search from other starts, begun on another potential, was made for 7 random cases of this sort (1 slower one had not ended, and may do worse). It changed none of 27 barriers by over 0.03 eV, and 1 more had a value in only one of the searches. Rearranged structures are only met by chance, and it met one over 0.1 eV below the usual search's lowest in none of those cases.", "In 4 random cases at steps, one more layer with a finer k-mesh and more vacuum changed barriers by a mean of 0.02 eV (4% of their mean size) and at most 0.05 eV, and adsorption energies by a mean of 0.01 eV (1% or less of their mean size) and at most 0.01 eV. It changed one case's Ehrlich–Schwoebel barriers by more, from +0.09 to -0.06 eV by a hop, and from -0.07 to -0.16 by exchange. Wider terraces weren't tried. "], "meanings": "An adsorption energy is from the clean slab and the free atom, and is negative where the atom binds. The terrace's hop runs along the step, between the first and second rows behind the edge's own. A barrier for descending counts from the lowest site at the brink, or from the terrace's if the brink has none. An Ehrlich–Schwoebel barrier is the descent's saddle less that of the terrace's hop. In an exchange the adatom takes the place of an atom of the edge, and pushes it out to the step's foot. Exchange on the terrace and along the foot isn't covered, though on some (100) faces it is the terrace's easier move.", "doubts": ["Some of these results are doubtful; see the notes after them."], "energies_eV": {"barrier for hopping on the terrace": {"r²SCAN+rVV10": 0.204, "PBEsol": 0.309, "RPBE": 0.241}, "barrier for hopping along the step's foot": {"r²SCAN+rVV10": 0.567, "PBEsol": 0.545, "RPBE": 0.428}, "barrier for descending by a hop": {"r²SCAN+rVV10": 0.403, "PBEsol": 0.358, "RPBE": 0.294}, "Ehrlich–Schwoebel barrier, by a hop": {"r²SCAN+rVV10": 0.222, "PBEsol": 0.112, "RPBE": 0.078}, "barrier for descending by exchange": {"r²SCAN+rVV10": 0.775, "PBEsol": 0.781, "RPBE": 0.75}, "Ehrlich–Schwoebel barrier, by exchange": {"r²SCAN+rVV10": 0.594, "PBEsol": 0.536, "RPBE": 0.534}, "energy at the step's foot, from the terrace": {"r²SCAN+rVV10": -0.817, "PBEsol": -0.766, "RPBE": -0.601}, "adsorption energy at the step's foot": {"r²SCAN+rVV10": -4.934, "PBEsol": -5.449, "RPBE": -4.083}}, "agreement_between_methods": ["The barrier for hopping along the step's foot spans 0.139 eV among these 3 methods, or 27% of their mean size.", "The adsorption energy at the step's foot spans 1.366 eV among these 3 methods, or 28% of their mean size.", "Of descent by a hop and descent by exchange, descent by a hop is lower in r²SCAN+rVV10, PBEsol and RPBE.", "They agree on the sign of each energy that more than one of them gives."], "rates_per_second": {"about": "At 25, 100, 250 and 400 °C, for crossing one copy of that saddle from the site that its barrier counts from, by transition-state theory with no tunnelling or recrossing. Every method takes r²SCAN+rVV10's prefactors, which treat the adatom alone, on a held slab, as a quantum harmonic oscillator. The prefactors haven't been checked against measurements, and an error of 0.1 eV in a barrier changes a rate 49-fold at 25 °C and 5.6-fold at 400 °C.", "hopping on the terrace": {"prefactor": "2.2e12, 2.2e12, 2.2e12, 2.2e12 (from vibrations of 3.1, 3.1 and 6.6 THz at the site, and 4.2 and 6.6 THz across the saddle)", "r²SCAN+rVV10": "7.8e8, 3.9e9, 2.4e10, 6.5e10", "PBEsol": "1.3e7, 1.5e8, 2.3e9, 1.1e10", "RPBE": "1.9e8, 1.2e9, 1.0e10, 3.5e10", "fastest_over_slowest": "60, 26, 10, 6.1"}, "hopping along the step's foot": {"prefactor": "2.4e12, 2.4e12, 2.4e12, 2.4e12 (from vibrations of 2.8, 4.6 and 6.6 THz at the site, and 5.3 and 6.8 THz across the saddle)", "r²SCAN+rVV10": "6.2e2, 5.3e4, 8.3e6, 1.4e8", "PBEsol": "1.5e3, 1.0e5, 1.3e7, 2.0e8", "RPBE": "1.4e5, 4.0e6, 1.8e8, 1.5e9", "fastest_over_slowest": "2.2e2, 75, 22, 11"}, "descending by a hop": {"prefactor": "2.3e12, 2.3e12, 2.3e12, 2.3e12 (from vibrations of 2.8, 3.4 and 6.6 THz at the site, and 4.2 and 6.4 THz across the saddle)", "r²SCAN+rVV10": "3.6e5, 8.4e6, 3.0e8, 2.2e9", "PBEsol": "2.1e6, 3.4e7, 8.3e8, 4.9e9", "RPBE": "2.5e7, 2.5e8, 3.4e9, 1.5e10", "fastest_over_slowest": "70, 30, 11, 6.5"}, "descending by exchange": {"prefactor": "2.2e12, 2.2e12, 2.2e12, 2.2e12 (assumed to be that for hopping on the terrace, so these rates may be tenfold off or more)", "r²SCAN+rVV10": "1.7e-1, 7.5e1, 7.5e4, 3.5e6", "PBEsol": "1.4e-1, 6.2e1, 6.6e4, 3.1e6", "RPBE": "4.6e-1, 1.6e2, 1.3e5, 5.3e6", "fastest_over_slowest": "3.3, 2.6, 2, 1.7"}}, "sites_and_saddles_in_r²SCAN+rVV10": {"terrace site": {"nearest_neighbours_A": "3 Ir at 2.44", "distance_beyond_the_edge's_row_A": -3.8, "height_over_the_edge's_row_A": 1.91, "most_displaced_atom_of_the_slab": "Ir, by 0.07 Å", "adatom's_Bader_charge_e": 0.49, "adatom's_Hirshfeld_moment_muB": 2.26, "cell's_moment_muB": 2.97, "change_in_the_work_function_eV": -0.48, "atoms_around_the_adatom_A": "Co 0.00 0.00 0.00; Ir 1.40 -0.45 -1.95; Ir -1.40 -0.45 -1.95; Ir 0.00 1.90 -1.53; Ir 0.00 -2.76 -2.37; Ir -2.72 1.86 -1.58; Ir 2.72 1.86 -1.58; Ir 0.00 0.71 -3.98"}, "saddle on the terrace": {"energy_over_the_terrace_site_eV": 0.204, "nearest_neighbours_A": "2 Ir at 2.38", "distance_beyond_the_edge's_row_A": -3.38, "height_over_the_edge's_row_A": 1.98, "most_displaced_atom_of_the_slab": "Ir, by 0.07 Å", "adatom's_Bader_charge_e": 0.49, "adatom's_Hirshfeld_moment_muB": 2.26, "cell's_moment_muB": 2.52, "change_in_the_work_function_eV": -0.5, "adatom's_rough_share_of_the_motion_along_the_path": 0.97, "atoms_around_the_adatom_A": "Co 0.00 0.00 0.00; Ir 0.72 1.51 -1.69; Ir -0.70 -0.88 -2.10; Ir -2.01 1.44 -1.68; Ir 2.05 -0.83 -2.08; Ir -0.67 3.70 -1.35; Ir -3.39 -0.83 -2.11; Ir 3.42 1.45 -1.72; Ir 0.70 -3.16 -2.51; Ir 0.70 0.30 -4.12"}, "site at the brink": {"energy_over_the_terrace_site_eV": 0.023, "nearest_neighbours_A": "2 Ir at 2.43, 1 Ir at 2.49", "distance_beyond_the_edge's_row_A": -1.57, "height_over_the_edge's_row_A": 1.92, "most_displaced_atom_of_the_slab": "Ir, by 0.06 Å", "adatom's_Bader_charge_e": 0.47, "adatom's_Hirshfeld_moment_muB": 2.25, "cell's_moment_muB": 2.95, "change_in_the_work_function_eV": -0.51, "atoms_around_the_adatom_A": "Co 0.00 0.00 0.00; Ir -1.40 -0.37 -1.95; Ir 1.40 -0.37 -1.95; Ir 0.00 1.91 -1.61; Ir 0.00 -2.63 -2.36; Ir -2.72 1.89 -1.61; Ir 2.72 1.89 -1.61; Ir 0.00 0.84 -3.98"}, "saddle of the descent by a hop": {"energy_over_the_terrace_site_eV": 0.426, "nearest_neighbours_A": "2 Ir at 2.35", "distance_beyond_the_edge's_row_A": 1.06, "height_over_the_edge's_row_A": 1.59, "most_displaced_atom_of_the_slab": "Ir, by 0.10 Å", "adatom's_Bader_charge_e": 0.41, "adatom's_Hirshfeld_moment_muB": 2.41, "cell's_moment_muB": 3.24, "change_in_the_work_function_eV": -0.42, "adatom's_rough_share_of_the_motion_along_the_path": 0.99, "atoms_around_the_adatom_A": "Co 0.00 0.00 0.00; Ir 1.43 -0.74 -1.70; Ir -1.43 -0.74 -1.70; Ir 0.00 0.54 -3.59; Ir 0.00 -2.98 -2.10; Ir 4.07 -0.77 -1.75; Ir -4.08 -0.77 -1.75; Ir 2.71 0.56 -3.59; Ir -2.71 0.56 -3.59"}, "saddle of the descent by exchange": {"energy_over_the_terrace_site_eV": 0.798, "nearest_neighbours_A": "1 Ir at 2.34, 2 Ir at 2.43", "distance_beyond_the_edge's_row_A": -0.84, "height_over_the_edge's_row_A": 1.36, "most_displaced_atom_of_the_slab": "Ir, by 1.01 Å, with its neighbours 1 Co at 2.34, 2 Ir at 2.52, 2 Ir at 2.76 Å", "adatom's_Bader_charge_e": 0.47, "adatom's_Hirshfeld_moment_muB": 2.27, "cell's_moment_muB": 3.25, "change_in_the_work_function_eV": -0.21, "adatom's_rough_share_of_the_motion_along_the_path": 0.35, "atoms_around_the_adatom_A": "Co 0.00 0.00 0.00; Ir 0.00 2.07 -1.08; Ir 1.42 -1.22 -1.55; Ir -1.42 -1.22 -1.55; Ir 2.59 1.11 -1.17; Ir -2.59 1.11 -1.18; Ir 0.00 0.04 -3.50; Ir 0.00 -3.43 -1.94; Ir 1.41 2.38 -3.15; Ir -1.41 2.38 -3.15"}, "site at the step's foot": {"energy_over_the_terrace_site_eV": -0.817, "nearest_neighbours_A": "1 Ir at 2.45, 2 Ir at 2.60, 1 Ir at 2.63, 1 Ir at 2.64", "distance_beyond_the_edge's_row_A": 2.3, "height_over_the_edge's_row_A": -0.13, "most_displaced_atom_of_the_slab": "Ir, by 0.12 Å", "adatom's_Bader_charge_e": 0.52, "adatom's_Hirshfeld_moment_muB": 2.25, "cell's_moment_muB": 3.02, "change_in_the_work_function_eV": -0.1, "atoms_around_the_adatom_A": "Co 0.00 0.00 0.00; Ir 0.00 -1.02 -2.22; Ir 1.36 1.33 -1.78; Ir -1.36 1.33 -1.78; Ir 1.35 -2.25 -0.26; Ir -1.35 -2.25 -0.26; Ir 2.73 -0.97 -2.13; Ir -2.73 -0.97 -2.13; Ir 0.00 3.62 -1.41"}, "saddle along the step's foot": {"energy_over_the_terrace_site_eV": -0.25, "nearest_neighbours_A": "1 Ir at 2.35, 1 Ir at 2.36, 2 Ir at 2.73", "distance_beyond_the_edge's_row_A": 2.29, "height_over_the_edge's_row_A": -0.06, "most_displaced_atom_of_the_slab": "Ir, by 0.08 Å", "adatom's_Bader_charge_e": 0.57, "adatom's_Hirshfeld_moment_muB": 2.49, "cell's_moment_muB": 3.5, "change_in_the_work_function_eV": -0.16, "adatom's_rough_share_of_the_motion_along_the_path": 0.98, "atoms_around_the_adatom_A": "Co 0.00 0.00 0.00; Ir 0.00 -2.33 -0.29; Ir 0.00 1.42 -1.88; Ir -1.36 -0.94 -2.17; Ir 1.37 -0.94 -2.16; Ir -2.72 -2.28 -0.31; Ir 2.72 -2.28 -0.31; Ir -2.72 1.37 -1.89; Ir 2.73 1.37 -1.89; Ir -1.36 3.65 -1.49; Ir 1.37 3.65 -1.49"}}, "clean_surface": {"work_function_eV": {"r²SCAN+rVV10": 5.41, "PBEsol": 5.41, "RPBE": 5.15}}, "free_atom": {"moment_muB": {"r²SCAN+rVV10": 3.0, "PBEsol": 3.0, "RPBE": 3.0}}, "notes_on_the_results": {"doubts": ["For the clean slab, the program warned in r²SCAN+rVV10 that it couldn't rule out a lower magnetic state."]}, "run_times": ["r²SCAN+rVV10 relaxation of a bulk metal in the DFT code (1 atoms): 12 s on 8 vCPUs (AMD EPYC).", "r²SCAN+rVV10 relaxation of a clean slab (96 atoms): 2,454 s on 16 vCPUs (AMD EPYC).", "search for sites and paths on the learned potential PET-OMat-S v1.0.0 (97 atoms): 148 s on 8 vCPUs (Intel Xeon).", "r²SCAN+rVV10 single points that steer the search in the DFT code, 9 runs (97 atoms): 517 to 4,117 s each on 16 vCPUs (AMD EPYC, AMD EPYC 9755, Intel Xeon, Intel Xeon 6975P-C).", "search for sites and paths on the learned potential PET-OMat-S v1.0.0, corrected to the DFT points so far, 4 runs (97 atoms): 181 to 422 s each on 8 vCPUs (AMD EPYC).", "r²SCAN+rVV10 points that settle a minimum, and its search for lower states, in the DFT code, 5 runs (97 atoms): 1,882 to 2,714 s each on 16 vCPUs (AMD EPYC, Intel Xeon 6975P-C).", "convergence of a site or saddle in the DFT code, with no result as it ran out of memory, 3 runs: 2,969 to 6,992 s each on 16 vCPUs (Intel Xeon).", "r²SCAN+rVV10 points that settle a saddle, and its search for lower states, in the DFT code, 4 runs (97 atoms): 1,666 to 5,924 s each on 32 vCPUs (AMD EPYC, Intel Xeon).", "r²SCAN+rVV10 single point of a clean slab, with the search for lower states, in the DFT code (96 atoms): 2,422 s on 16 vCPUs (AMD EPYC).", "r²SCAN+rVV10 states of a free atom in the DFT code (1 atoms): 275 s on 8 vCPUs (AMD EPYC).", "r²SCAN+rVV10 single points for the adatom's vibrations in the DFT code, 6 runs (97 atoms): 2,213 to 4,461 s each on 16 vCPUs (AMD EPYC, AMD EPYC 9755, Intel Xeon, Intel Xeon 6975P-C).", "PBEsol relaxation of a bulk metal in the DFT code (1 atoms): 8 s on 8 vCPUs (AMD EPYC).", "PBEsol relaxation of a clean slab, 2 runs (96 atoms): 67 to 348 s each on 16 vCPUs (AMD EPYC).", "PBEsol single point of a clean slab, with the search for lower states, in the DFT code (96 atoms): 370 s on 16 vCPUs (AMD EPYC).", "PBEsol states of a free atom in the DFT code (1 atoms): 26 s on 8 vCPUs (AMD EPYC).", "PBEsol points that settle a minimum, and its search for lower states, in the DFT code, 3 runs (97 atoms): 409 to 1,474 s each on 16 vCPUs (AMD EPYC, Intel Xeon).", "PBEsol points that settle a saddle, and its search for lower states, in the DFT code, 4 runs (97 atoms): 650 to 2,683 s each on 16 vCPUs (AMD EPYC, Intel Xeon).", "RPBE relaxation of a bulk metal in the DFT code (1 atoms): 9 s on 8 vCPUs (AMD EPYC).", "RPBE relaxation of a clean slab, 2 runs (96 atoms): 52 to 372 s each on 16 vCPUs (AMD EPYC).", "RPBE single point of a clean slab, with the search for lower states, in the DFT code (96 atoms): 360 s on 16 vCPUs (AMD EPYC).", "RPBE states of a free atom in the DFT code (1 atoms): 30 s on 8 vCPUs (AMD EPYC).", "RPBE points that settle a minimum, and its search for lower states, in the DFT code, 3 runs (97 atoms): 381 to 1,007 s each on 16 vCPUs (AMD EPYC).", "RPBE points that settle a saddle, and its search for lower states, in the DFT code, 4 runs (97 atoms): 557 to 2,089 s each on 16 vCPUs (AMD EPYC, Intel Xeon)."]}